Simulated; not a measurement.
{"formula": "CaMgPt2Si2", "space_group": "P-3m1", "property": "surface energy and work function", "of": {"face": "(1 0 -1 1)", "terminations": ["Mg, with Pt at 0.45 Å beneath it as cut", "Pt, with Si at 1.05 Å beneath it as cut"]}, "method": {"name": "r²SCAN on a slab", "program": "dft", "known_error": "In our r²SCAN tests, work functions were 0.2 eV too low on average and up to 0.7 (37 faces of 16 crystals), and five elements' mean surface energies within 21% of measurement; compounds' are untested."}, "notes": ["The surface stress is rough: in our test on one face of a metal, it went from 0.8 to 1.9 N/m with the mesh and the thickness.", "The cut breaks 12.0 Ca–Pt (3.26 Å), 9.0 Mg–Pt (2.79 Å), 9.0 Mg–Si (2.81 Å), 6.0 Ca–Si (3.22 Å), 6.0 Pt–Si (2.43 Å) and 3.0 Ca–Mg (3.54 Å) bonds per nm², for the two new faces together.", "The slab's two sides differ, so its energy and stress are their means, and any pair of numbers is in the order of the terminations.", "The slab is bare and stoichiometric. A learned potential (PET-OMat) chose its cut and starting positions, from which r²SCAN relaxed it, with its middle held. A reconstruction may have been missed, and no other thickness was tried.", "The values leave out spin–orbit coupling."], "structure": {"cell": {"a": 4.205, "c": 7.078}, "sites": [["Ca", "1a", 0, 0, 0], ["Mg", "1b", 0, 0, 0.5], ["Pt", "2d", "1/3", "2/3", 0.3065], ["Si", "2d", "1/3", "2/3", 0.7008]], "relaxed_in": "r²SCAN", "starting_structure": "a calculated one from the Alexandria database", "slab": {"atoms": 30, "thickness_A": 16.2, "surface_cell": {"a": 4.2, "b": 8.23, "gamma": 75.2}}}, "values": {"mean_surface_energy_J_per_m2": 1.21, "work_function_eV": [3.56, 4.19], "mean_tensile_surface_stress_averaged_over_directions_N_per_m": 0.7, "outer_atoms_move_out_from_slab_middle_A": [{"Mg": 0.03}, {"Pt": -0.46}]}, "ground_state": {"method": "r²SCAN", "program": "dft", "energy_above_hull_meV_per_atom": 26, "magnetic_order": "none"}, "notes_on_the_results": {"notes": ["Another cut of this face gives 1.24 J/m²."]}, "run_times": {"this_property": ["The learned potential PET-OMat, first guess at the structure, which DFT may not use (6 atoms): 8 s on 4 vCPUs (AMD EPYC).", "The learned potential PET-OMat, screening and relaxations of candidate slabs, 3 runs (at most 112 atoms): from 50 s (1 face) to 2.8 min (12 faces) on 16 vCPUs (AMD EPYC), summing to 4.6 min.", "r²SCAN relaxation in a fixed cell, 7 runs (cell with vacuum): from 24 s (12 atoms, 81 k-points, 5 steps) to 3.1 min (30 atoms, 45 k-points, 7 steps) on 16 vCPUs (Intel Xeon), summing to 15 min.", "r²SCAN single point, 4 runs: from 23 s (6 atoms, 1,690 k-points) to 90 s (6 atoms, 1,911 k-points) on 4 vCPUs (Intel Xeon), summing to 4.1 min.", "r²SCAN single point, 10 runs: from 37 s (12 atoms, 1,040 k-points) to 2.6 min (60 atoms, 49 k-points, cell with vacuum) on 16 vCPUs (Intel Xeon), summing to 14 min.", "Together these used 9.2 vCPU-hours.", "These runs were for 7 cuts of its faces together."]}}